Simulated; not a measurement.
{"formula": "CoCrSe3", "space_group": "Cmc2_1", "property": "orbital make-up of the electronic states", "method": {"name": "r²SCAN, with Löwdin's projections of the states", "program": "our DFT code", "known_error": "In our tests on 61 crystals, our DFT code and VASP agreed within 0.05 eV on a centre and 1 point on a share nine times in ten, but another choice of orbitals often changes a share by 10 to 60% of itself, and typically moves a centre by 0.1 eV, or by 0.3 for an early metal's d and 0.7 for a metal's p."}, "notes": ["Our DFT code projects the states on free atoms' orbitals, made orthogonal by Löwdin's method, and our own script averages over energy, so counts and shares are approximate.", "A shell's centre is the mean energy of the middle 80% of its filled states, over all its element's atoms, and its marks are the means around their 10% and 90% points. Its count includes its share of the bonds, so a formally empty shell has one too.", "Energies are from the Fermi level, and states are counted down to −12 eV, or −17 for Cr 3d and Se 4p. A shell may have gaps between its marks, so its centre is a mean and needn't be a level. Weight in a distant band can pull a mark far out, and the centre too.", "Densities of states are of both spins, and are converged to about 5%, except beside narrow peaks and in dips. Those at the Fermi level are averaged over about 0.1 eV, so beside a steep edge they take in its tail.", "The rest of the states lies in shells that aren't named, such as most elements' outer s, or in no orbital, as between the atoms. Most metals' empty p shells aren't projected on, so their neighbours' counts and shares take in part of that weight.", "These states are calculated without spin–orbit coupling, which would split Se 4p.", "The remaining notes are on the crystal's structure and ground state.", "Without a U, r²SCAN can turn an insulating sulfide or selenide with moments into a metal, as r²SCAN did GaV₄S₈ in our tests, though most such metals had no gap in HSE06 either.", "r²SCAN can give a metal moments that are too large, or that the real one lacks, and can choose the wrong order."], "structure": {"cell": {"a": 3.689, "b": 18.877, "c": 5.291}, "sites": [["Co", "4a", 0, 0.0052, 0], ["Cr", "4a", 0, 0.3289, 0.0172], ["Se", "4a", 0, 0.117, 0.25], ["Se", "4a", 0, 0.2119, 0.7986], ["Se", "4a", 0, 0.4471, 0.2332]], "relaxed_in": "r²SCAN", "starting_structure": "a calculated one from the Alexandria database"}, "values": {"filled_shells": {"Co 3d": {"electrons_per_atom": 7.7, "centre_eV": -2.19, "lower_mark_eV": -4.5, "upper_mark_eV": -0.7}, "Cr 3d": {"electrons_per_atom": 4.8, "centre_eV": -2.5, "lower_mark_eV": -5.2, "upper_mark_eV": -1.2}, "Se 4p": {"electrons_per_atom": 4.5, "centre_eV": -3.55, "lower_mark_eV": -5.8, "upper_mark_eV": -1.1}}, "states_at_the_fermi_level_per_eV_per_atom": 0.38, "mean_states_per_eV_per_atom_in_ranges_from_the_fermi_level": {"−1.5 to 0 eV": 0.77, "−0.3 to 0 eV": 0.34, "0 to 0.3 eV": 0.37, "0 to 1.5 eV": 0.43}, "shares_at_the_fermi_level_percent": {"Se 4p": 47, "Co 3d": 34, "Cr 3d": 13, "the rest": 6}, "states_at_the_fermi_level_per_eV_per_atom_of_its_element": {"Co 3d": 0.64, "Cr 3d": 0.24, "Se 4p": 0.3}}, "ground_state": {"method": "r²SCAN", "program": "our DFT code", "energy_above_hull_meV_per_atom": 102, "magnetic_order": "ferromagnetic"}, "notes_on_the_results": {"notes": ["Within 1.5 eV of the Fermi level the density of states, per eV and atom and averaged over about 0.1 eV, is highest (1.20) at −0.80 eV. Within 1.5 eV of the Fermi level it is lowest (0.27) at +1.10 eV."]}, "run_times": {"this_property": ["Our DFT code, r²SCAN single point with density of states (10 atoms, 700 k-points, 4,212-point k-mesh for the density of states, spin-polarised): 3.4 min on 16 vCPUs (AMD EPYC)."]}}